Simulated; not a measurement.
{"formula": "Ca3InP3", "space_group": "Pnma", "property": "refractive index and optical absorption", "method": {"name": "r²SCAN by independent particles, moved to HSE06's gap, without excitons, local fields, phonons or spin–orbit coupling", "program": "dft", "known_error": "In our tests on 54 crystals with direct gaps over 1.2 eV, it missed the refractive index measured below the gap by 3% on average, while Abbe numbers were about a quarter too high, and absorption near the edge was often only half the measured."}, "notes": ["The onsets share the error of HSE06's gap. In our tests on 150 semiconductors to which it gave 1 to 4 eV, HSE06 missed the measured gap by 0.3 eV on average, and was up to about 1 eV too narrow in ionic ones.", "The remaining notes are on the crystal's structure and ground state.", "The gap in r²SCAN is typically 20 to 30% too narrow, by our tests."], "caution": "Some of these results are doubtful; see the notes after them.", "structure": {"cell": {"a": 12.064, "b": 4.145, "c": 13.512}, "sites": [["Ca", "4c", 0.0665, 0.25, 0.1016], ["Ca", "4c", 0.2698, 0.25, 0.2896], ["Ca", "4c", 0.3471, 0.25, 0.0053], ["In", "4c", 0.0508, 0.25, 0.7], ["P", "4c", 0.0511, 0.25, 0.367], ["P", "4c", 0.1028, 0.25, 0.8865], ["P", "4c", 0.2526, 0.25, 0.6287]], "relaxed_in": "r²SCAN", "starting_structure": "a calculated one from the Materials Project"}, "values": {"refractive_index_at_long_wavelengths": 2.87, "electronic_permittivity": 8.23, "refractive_index_at_589_nm": 3.34, "refractive_index_at_589_nm_by_polarisation": {"along a": 3.31, "along b": 3.29, "along c": 3.43}, "birefringence_at_long_wavelengths": 0.049, "birefringence_at_589_nm": 0.132, "abbe_number": null, "onset_of_direct_absorption_at_1_per_μm_eV": 2.09, "onset_above_band_gap_eV": 0.42, "onset_of_direct_absorption_at_10_per_μm_eV": 2.69, "direct_absorption_at_589_nm_per_μm": 1.1, "efficiency_of_an_ideal_solar_cell_0.5_μm_thick_by_direct_absorption_percent": 16.6}, "ground_state": {"method": "r²SCAN", "program": "dft", "energy_above_hull_meV_per_atom": 0, "magnetic_order": "none"}, "notes_on_the_results": {"notes": ["Every transition is moved up by 0.36 eV, which makes the least direct gap 1.67 eV, as in HSE06. That is also its band gap.", "The transition across r²SCAN's least direct gap, at Γ, is forbidden or nearly so: its Kane energy 2|p|²/m is under 0.01 eV. The first transition at that point whose mean Kane energy is 1 eV or more lies 0.34 eV higher.", "Direct absorption that is under 1 per μm, but can still matter in a thick piece, begins at the least direct gap of 1.67 eV.", "Some polarisation reaches 1 per μm at 2.02 eV, and at 2.29 eV all of them do, a spread of 0.27 eV. By axis, it is first reached at 2.29 eV along a, 2.02 eV along b and 2.06 eV along c.", "Up to 9 eV, the mean ε₂, smoothed, has a peak of 15 at 4.1 eV.", "Light of 589 nm lies above the direct gap, so the index there is the real part of a complex one, which we haven't tested and which can change fast with the wavelength. The mean index rises by 0.4918 from 656 to 486 nm, for an Abbe number of 4.8, which doesn't count, since the crystal absorbs at or near those wavelengths.", "Sunlight (AM1.5G) offers 23.3 mA/cm² above the band gap of 1.67 eV, of which a film 500 nm thick on a mirror, with no reflection at its front, absorbs 13.2. With only the radiative loss of a perfect absorber with that gap, a film's efficiency would be 16.6%."]}, "run_times": {"this_property": ["HSE06 single point with band energies (28 atoms, 12 k-points, bands at 1 k-point): 39 s on 32 vCPUs (AMD EPYC).", "r²SCAN single point with independent-particle optics (28 atoms, 24 k-points, 184 empty bands): 6.8 min on 16 vCPUs (AMD EPYC).", "r²SCAN single point with independent-particle optics (28 atoms, 24 k-points, 1 k-point for the optics, 101 empty bands): 52 s on 4 vCPUs (AMD EPYC).", "Together these used 2.2 vCPU-hours."]}}